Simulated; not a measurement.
{"formula": "RbOH·H2O", "space_group": "Cmc2_1", "property": "elastic stiffness", "method": {"name": "r²SCAN, from the stresses under strains of about 1% with the atoms relaxed, at 0 K", "program": "dft", "known_error": "In our tests of r²SCAN on semiconductors and insulators without moments, the bulk modulus was typically 6% from the measured one (167 crystals), and the shear modulus 4%, mostly too high (57)."}, "notes": ["The constants are the independent ones, in Voigt's notation, with x along a and y in the plane of a and b.", "The first three moduli are a polycrystal's, as Hill's means of Reuss's and Voigt's bounds, and they give the sound speeds and the Debye temperature. The hydrostatic bulk modulus is a single crystal's, in the limit of zero pressure. The minimum conductivity is Cahill's estimate of what vibrations alone would carry in the same solid fully disordered, at high temperature, and isn't the crystal's.", "An elastically stable crystal can still have unstable vibrations.", "The remaining notes are on the crystal's structure and ground state.", "The gap in r²SCAN is typically 20 to 30% too narrow, by our tests."], "caution": "Some of these results are doubtful; see the notes after them.", "values": {"bulk_modulus_GPa": 25.0, "shear_modulus_GPa": 11.2, "young_modulus_GPa": 29.2, "poisson_ratio": 0.31, "elastically_stable": true, "elastic_constants_GPa": {"C11": 54.3, "C12": 29.1, "C13": 9.7, "C22": 31.6, "C23": 10.5, "C33": 48.7, "C44": 8.7, "C55": 6.2, "C66": 22.2}, "density_g_per_cm3": 2.91, "hydrostatic_bulk_modulus_GPa": 24.0, "bulk_modulus_bounds_GPa": [24.0, 25.9], "shear_modulus_bounds_GPa": [9.2, 13.1], "universal_anisotropy_index": 2.2, "bulk_over_shear_modulus": 2.24, "young_moduli_along_x_y_z_GPa": [27.5, 15.4, 45.2], "linear_compressibilities_along_x_y_z_per_TPa": [2.86, 24.1, 14.8], "longitudinal_sound_speed_km_per_s": 3.7, "transverse_sound_speed_km_per_s": 1.96, "mean_sound_speed_km_per_s": 2.19, "debye_temperature_K": 289, "minimum_lattice_thermal_conductivity_W_per_m_K": 0.83}, "structure": {"cell": {"a": 4.225, "b": 10.909, "c": 5.973}, "sites": [["Rb", "4a", 0, 0.1526, 0], ["O", "4a", 0, 0.1592, 0.4905], ["O", "4a", 0, 0.4666, 0.1015], ["H", "4a", 0, 0.4892, 0.2582], ["H", "8b", 0.1914, 0.1088, 0.5355]], "relaxed_in": "r²SCAN", "starting_structure": "a calculated one from the Materials Project"}, "ground_state": {"method": "r²SCAN", "program": "dft", "energy_above_hull_meV_per_atom": 0, "magnetic_order": "none"}, "notes_on_the_results": {"notes": ["The crystal is so anisotropic that its polycrystal's shear modulus, and what follows from that, is only a rough guide."]}, "run_times": {"this_property": ["r²SCAN relaxation in a fixed cell for the elastic constants, 6 runs (12 atoms, 144 k-points): from 9 s to 14 s (both of those: 5 steps) on 16 vCPUs (AMD EPYC), summing to 61 s.", "r²SCAN relaxation in a fixed cell for the elastic constants (12 atoms, 144 k-points, 3 steps): 16 s on 4 vCPUs (AMD EPYC).", "Together these used 17 vCPU-minutes."]}}